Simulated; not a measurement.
{"formula": "GaN", "space_group": "P6_3mc", "property": "a dopant's or impurity's charge states, levels and formation energy", "of": {"defect": "interstitial Ti"}, "series": ["Guests between the atoms in GaN (P6_3mc)", "Ti between the atoms in different crystals"], "results": {"r²SCAN": {"method": {"name": "r²SCAN supercell at one k-point, searched from several starting structures in PBEsol, corrected for its size, and set against HSE06's band edges, with the energies of the states that are stable or nearly so from a larger supercell of 140 atoms", "program": "VASP 6.6.1 for the supercells and the alignment of the band edges, and our DFT code for the host's permittivities, gap in HSE06 and competing phases, with our own scripts for the search, the relaxations and the size correction", "known_error": "As it's run here, against 10 measured levels of interstitials (all in Si or Ge), this method was 0.08 eV off on average, or 7% of the gap (18% at worst), where guessing mid-gap is 27% off. Any that it didn't find in the gap (2) count as at its edge. That passed our mark. The tests of the method as it's run here weren't blind: the calculation, and our rules for which values count, were refined after results on those cases had been seen, though nothing was fitted to them. Formation energies were checked only for 8 interstitial 3d metals in Si, and were 0.43 eV (16%) from measured ones on average, and mostly too low.", "formation_energies": "They are VASP's, all lowered by 0.24 eV, which is our DFT code's difference from it on single points at a charge of +3, each with its own elements. That is because VASP's PAW files here are lighter."}, "values": {"host_band_gap_in_HSE06_eV": 3.21, "stable_charges": [4, 3, 2, 1, 0], "further_charges_may_be_stable": true, "transition_levels": [{"charges": "+4/+3", "above_valence_band_eV": 0.84, "below_conduction_band_eV": 2.37}, {"charges": "+3/+2", "above_valence_band_eV": 1.89, "below_conduction_band_eV": 1.32}, {"charges": "+2/+1", "above_valence_band_eV": 3.03, "below_conduction_band_eV": 0.18}, {"charges": "+1/0", "above_valence_band_eV": null, "below_conduction_band_eV": null}], "formation_energy_with_fermi_level_at_valence_band_top_eV": {"+4": 0.31, "+3": 1.15, "+2": 3.04, "+1": 6.08, "0": null}, "formation_energy_with_fermi_level_in_mid_gap_eV": 5.97, "growth_for_these_energies": {"favours_the_defect": "most", "chemical_potentials_from_elements_at_0_K_eV": {"Ti": -2.6}, "in_equilibrium_with": ["elemental Ga", "solid TiN from the Materials Project"]}, "unpaired_electrons": {"+4": 0, "+3": 1, "+2": 2, "+1": null}, "capture_of_a_carrier": {"charge_before": 2, "captures": "hole", "zero_phonon_line_eV": 1.89, "relaxation_energy_eV": 0.83, "mean_phonon_energy_meV": null, "huang_rhys_factor": null, "classical_barrier_to_nonradiative_capture_eV": null, "emission_peak_if_radiative_eV": 1.07, "emission_width_at_300_K_eV": null}}, "bader_charges": {"method": "Bader's partition of r²SCAN's density in our DFT code, on VASP's structures and spins, in units of e. They are usually much smaller than formal charges.", "by_the_cell's_charge": {"+4": {"guest": 1.9, "nearest_neighbours": [{"element": "N", "count": 3, "mean_charge": -1.57, "in_the_perfect_crystal": -1.67}]}, "+3": {"guest": 1.67, "nearest_neighbours": [{"element": "N", "count": 3, "mean_charge": -1.63, "in_the_perfect_crystal": -1.67}]}, "+2": {"guest": 1.38, "nearest_neighbours": [{"element": "Ga", "count": 3, "mean_charge": 1.57, "in_the_perfect_crystal": 1.67}, {"element": "N", "count": 6, "mean_charge": -1.66, "in_the_perfect_crystal": -1.67}]}, "+1": {"guest": 1.32, "nearest_neighbours": [{"element": "Ga", "count": 1, "mean_charge": 1.01, "in_the_perfect_crystal": 1.67}, {"element": "N", "count": 3, "mean_charge": -1.64, "in_the_perfect_crystal": -1.67}]}}}, "second_code": {"method": "Our DFT code repeated the stable states in r²SCAN as single points on VASP's structures and spins, with its own PAW files and its own energies of the elements. It then searched each for a lower electronic state, with the spin free and the atoms held. The structures, the band edges, any change in a larger supercell and any hydrogen-like estimate are taken from the first calculation, so those aren't checked.", "levels_above_valence_band": {"(+4/+3)": {"VASP_eV": 0.84, "dft_eV": 0.88, "difference_as_percent_of_the_gap": 1.3}, "(+3/+2)": {"VASP_eV": 1.89, "dft_eV": 1.94, "difference_as_percent_of_the_gap": 1.3}, "(+2/+1)": {"VASP_eV": 3.03, "dft_eV": 3.06, "difference_as_percent_of_the_gap": 0.8}}, "formation_energy_from_the_elements_in_mid_gap": {"VASP_eV": 3.61, "dft_eV": 3.37, "difference_as_percent": -6.7}, "search_by_charge": {"+4": "It found no state more than 0.05 eV lower.", "+3": "It found no state more than 0.05 eV lower.", "+2": "It found no state more than 0.05 eV lower.", "+1": "It found no state more than 0.05 eV lower."}}, "g0w0": {"method": "Our DFT code ran G₀W₀ from r²SCAN, without spin–orbit coupling, on the host's own cell, with a k-mesh of 5×5×3, and on the defect's closed shells, with the supercell's 72 sites and one k-point. A closed shell's quasiparticle gives the level with the atoms held, and our own code corrects that for the cell's size, taking its charge as a point. VASP's energy of the relaxation that follows is added where an electron leaves, and subtracted where one arrives. A level that takes several electrons at once is the mean of its steps. These levels weren't converged in the cell's size or checked against measurements, and a d or f level can depend strongly on the functional from which G₀W₀ starts.", "host's_gap_eV": 3.54, "levels": {"(+4/+3)": {"r²SCAN's_level_as_percent_of_HSE06's_gap": 26, "G₀W₀'s_level_above_its_valence_band_eV": 0.88, "as_percent_of_its_gap": 25, "steps": [{"from_charge": 4, "to_charge": 3, "G₀W₀'s_level_with_the_atoms_held_eV": 1.51, "r²SCAN's_relaxation_energy_eV": 0.74, "change_in_a_larger_supercell_eV": 0.11}]}}}}, "HSE06": {"method": {"name": "HSE06 supercell at one k-point, with the atoms relaxed from where r²SCAN left them after a search in PBEsol, and also from where the other hybrid did, and corrected for its size, with r²SCAN's changes of energy in a larger supercell of 140 atoms", "program": "Our DFT code, after the semilocal runs in VASP 6.6.1, with our own scripts for the search, the relaxations and the size correction", "known_error": "As it's run here, against 9 measured levels of interstitials (all in Si or Ge), this method was 0.13 eV off on average, or 12% of the gap (28% at worst), where guessing mid-gap is 26% off. Any that it didn't find in the gap (2) count as at its edge. That missed our pass mark, since it lacked over a fifth of the levels. It gave no value for 1 more. The tests of the method as it's run here weren't blind: the calculation, and our rules for which values count, were refined after results on those cases had been seen, though nothing was fitted to them."}, "values": {"host_band_gap_eV": 3.21, "stable_charges": [4, 3, 2, 1, 0], "further_charges_may_be_stable": true, "transition_levels": [{"charges": "+4/+3", "above_valence_band_eV": 0.63, "below_conduction_band_eV": 2.58}, {"charges": "+3/+2", "above_valence_band_eV": 1.89, "below_conduction_band_eV": 1.33}, {"charges": "+2/+1", "above_valence_band_eV": 3.17, "below_conduction_band_eV": 0.05}, {"charges": "+1/0", "above_valence_band_eV": null, "below_conduction_band_eV": null}], "capture_of_a_carrier": {"charge_before": 2, "captures": "hole", "zero_phonon_line_eV": 1.89, "relaxation_energy_eV": 0.83, "mean_phonon_energy_meV": null, "huang_rhys_factor": null, "classical_barrier_to_nonradiative_capture_eV": null, "emission_peak_if_radiative_eV": 1.06, "emission_width_at_300_K_eV": null}}, "second_code": {"method": "For a random sample, VASP repeated this study in HSE06 with its own PAW files, from the same structures of r²SCAN's, which it relaxed. It shares the host's gap, the step from the supercell's k-point to the valence-band top, the permittivity and r²SCAN's changes in a larger supercell. It tried only the spins that r²SCAN had, and made no search for a lower state.", "levels_above_valence_band": {"(+4/+3)": {"dft_eV": 0.63, "VASP_eV": 0.6, "difference_as_percent_of_the_gap": -0.9}, "(+3/+2)": {"dft_eV": 1.89, "VASP_eV": 1.87, "difference_as_percent_of_the_gap": -0.5}, "(+2/+1)": {"dft_eV": 3.17, "VASP_eV": 3.16, "difference_as_percent_of_the_gap": -0.2}}, "formation_energy_from_the_elements_in_mid_gap": {"dft_eV": 3.18, "VASP_eV": 3.26, "difference_as_percent": 2.5}}}, "DD-RSH-CAM": {"method": {"name": "DD-RSH-CAM supercell at one k-point, with the atoms relaxed from where r²SCAN left them after a search in PBEsol, and corrected for its size, with r²SCAN's changes of energy in a larger supercell of 140 atoms", "program": "Our DFT code, after the semilocal runs in VASP 6.6.1, with our own scripts for the search, the relaxations and the size correction", "known_error": "As it's run here, against 9 measured levels of interstitials (all in Si or Ge), this method was 0.23 eV off on average, or 20% of the gap (54% at worst), and mostly too high, where guessing mid-gap is 26% off. Any that it didn't find in the gap (2) count as at its edge. That missed our pass mark, since it lacked over a fifth of the levels. It gave no value for 1 more. The tests of the method as it's run here weren't blind: the calculation, and our rules for which values count, were refined after results on those cases had been seen, though nothing was fitted to them."}, "values": {"host_band_gap_eV": 3.63, "stable_charges": null, "transition_levels": [{"charges": "+4/+3", "above_valence_band_eV": 0.82, "below_conduction_band_eV": 2.81}, {"charges": "+3/+2", "above_valence_band_eV": 2.25, "below_conduction_band_eV": 1.38}, {"charges": "+2/+1", "above_valence_band_eV": null, "below_conduction_band_eV": null}, {"charges": "+1/0", "above_valence_band_eV": null, "below_conduction_band_eV": null}], "capture_of_a_carrier": {"charge_before": 2, "captures": "hole", "zero_phonon_line_eV": 2.25, "relaxation_energy_eV": 0.94, "mean_phonon_energy_meV": null, "huang_rhys_factor": null, "classical_barrier_to_nonradiative_capture_eV": null, "emission_peak_if_radiative_eV": 1.32, "emission_width_at_300_K_eV": null}}, "second_code": {"method": "For a random sample, VASP repeated this study in DD-RSH-CAM with its own PAW files, from the same structures of r²SCAN's, which it relaxed. It shares the host's gap, the step from the supercell's k-point to the valence-band top, the permittivity and r²SCAN's changes in a larger supercell. It tried only the spins that r²SCAN had, and made no search for a lower state.", "levels_above_valence_band": {"(+4/+3)": {"dft_eV": 0.82, "VASP_eV": 0.86, "difference_as_percent_of_the_gap": 1.0}, "(+3/+2)": {"dft_eV": 2.25, "VASP_eV": 2.19, "difference_as_percent_of_the_gap": -1.7}}}}}, "agreement": "The functionals r²SCAN and HSE06 agree that this defect can turn positive (a donor level), and that it is stable at a charge of +4, +3, +2, +1 and 0. A level counts here however deep it is, and needn't dope the crystal. Further charges may be stable in each. The defect has no settled list of charges in DD-RSH-CAM. Of the levels that can be compared, (+4/+3) differs most: r²SCAN, HSE06 and DD-RSH-CAM put it 26%, 20% and 23% of the way up their gaps, and differ by 6% of the gap. Levels that aren't settled in r²SCAN, HSE06 and DD-RSH-CAM are left out of this comparison, and may differ more. These results aren't independent: the hybrids start from r²SCAN's structures and spins, or from each other's, and try no other charge, and r²SCAN takes HSE06's band edges. At a charge of +1 their spins differ, with a net moment of 1 μB in r²SCAN and 3 μB in HSE06.", "formation_energy_from_the_elements_in_mid_gap": {"about": "The guest comes from its element at 0 K, and any atom that it replaces returns to its own, so no compound limits their chemical potentials. The Fermi level is in the middle of HSE06's gap, and each method has its own lowest charge there. The elements have r²SCAN's structures and magnetic orders in each method, but for weak moments and moves worth under 0.05 eV, and any change that r²SCAN found in a larger supercell is added in each. Unless it's noted otherwise, the r²SCAN and rev-vdW-DF2 values are VASP's, shifted by our DFT code's difference from it on single points in r²SCAN. The HSE06 value comes from the same code and supercells as its levels, with no dispersion forces. The rev-vdW-DF2 value comes from single points in VASP on r²SCAN's structures and spins, at each charge within 0.5 eV of the lowest in r²SCAN. HSE06's and rev-vdW-DF2's formation energies haven't been checked against measurements. HSE06's value rests on elemental Ti, and a hybrid is poorly suited to a metal with partly filled d bands. The shift of VASP's values is 0.24 eV downwards.", "r²SCAN": {"program": "VASP, shifted towards our DFT code", "charge": 3, "energy_eV": 3.37}, "HSE06": {"program": "our DFT code", "charge": 3, "energy_eV": 3.18, "by_charge_with_fermi_level_at_valence_band_top_eV": {"+4": -2.27, "+3": -1.64, "+2": 0.25, "+1": 3.42}}, "rev-vdW-DF2": {"program": "VASP, shifted towards our DFT code", "charge": 3, "energy_eV": 3.6}, "agreement": {"on_the_sign": "they agree", "spread_eV": 0.42, "spread_as_percent_of_the_mean_size": 12}}, "explaining_quantities": {"about": "These are for the first supercell, and the charges that came out stable, except those whose energy is only an estimate. Each functional relaxes from the last one's structure, and stops once it's predicted to gain under 8 meV more (16 in r²SCAN, after its first step), so distances may be a few hundredths of an Å off its own minimum, or still the last one's. One k-point can split bonds that should be equal, by as much as 6% for a soft centre in a narrow gap, and so a splitting of that size doesn't show a real distortion. A guest's move off its site may be false too. Orbitals are Kohn–Sham ones at the supercell's one k-point, which misses the band edges, and count from that functional's own valence-band top with no correction for the cell's charge, so they aren't transition levels. The nearest atoms needn't all be bonded.", "host_band_edges_on_r²SCAN's_structure_with_the_mean_potentials_aligned": {"r²SCAN": {"valence_band_top_eV": 0.0, "conduction_band_bottom_eV": 2.33}, "HSE06": {"valence_band_top_eV": -0.56, "conduction_band_bottom_eV": 2.65}}, "host_static_permittivity_in_r²SCAN_principal_values": [9.6, 9.6, 10.6], "r²SCAN": {"moments_and_shares": "within VASP's atomic spheres", "by_charge": {"+4": {"nearest_atoms_Å": {"N": [1.92, 1.93, 1.93, 2.45]}, "largest_move_of_a_host_atom_Å": 0.36, "the_cell's_moment_μB": 0, "highest_filled_orbital": {"eV": -0.33, "percent_on_the_guest": 0}, "lowest_empty_orbital": {"eV": 1.78, "percent_on_the_guest": 76}}, "+3": {"nearest_atoms_Å": {"N": [1.85, 2.16, 2.16, 2.3, 2.3]}, "largest_move_of_a_host_atom_Å": 0.81, "the_cell's_moment_μB": 1, "moment_on_the_guest_μB": 0.8, "highest_filled_orbital": {"eV": 1.24, "percent_on_the_guest": 76}, "lowest_empty_orbital": {"eV": 2.55, "percent_on_the_guest": 72}}, "+2": {"nearest_atoms_Å": {"N": [2.1, 2.1, 2.14, 2.38, 2.38, 2.38], "Ga": [2.32, 2.33, 2.33, 2.62]}, "largest_move_of_a_host_atom_Å": 0.29, "the_cell's_moment_μB": 2, "moment_on_the_guest_μB": 1.42, "highest_filled_orbital": {"eV": 1.96, "percent_on_the_guest": 70}, "lowest_empty_orbital": {"eV": 3.03, "percent_on_the_guest": 70}}, "+1": {"is_settled": false, "nearest_atoms_Å": {"N": [1.96, 2.04, 2.13, 2.41], "Ga": [2.27]}, "largest_move_of_a_host_atom_Å": 0.44, "the_cell's_moment_μB": 1, "moment_on_the_guest_μB": 0.71, "highest_filled_orbital": {"eV": 2.34, "percent_on_the_guest": 72}, "lowest_empty_orbital": {"eV": 3.31, "percent_on_the_guest": 8}}}}, "HSE06": {"moments_and_shares": "Hirshfeld's and Voronoi's, in our DFT code", "by_charge": {"+4": {"nearest_atoms_Å": {"N": [1.89, 1.9, 1.9, 2.46]}, "largest_move_of_a_host_atom_Å": 0.37, "the_cell's_moment_μB": 0, "highest_filled_orbital": {"eV": -0.38, "percent_on_the_guest": 0}, "lowest_empty_orbital": {"eV": 2.89, "percent_on_the_guest": 59}}, "+3": {"nearest_atoms_Å": {"N": [1.83, 2.14, 2.14, 2.29]}, "largest_move_of_a_host_atom_Å": 0.84, "the_cell's_moment_μB": 1, "moment_on_the_guest_μB": 0.78, "highest_filled_orbital": {"eV": 0.91, "percent_on_the_guest": 65}, "lowest_empty_orbital": {"eV": 3.83, "percent_on_the_guest": 41}}, "+2": {"nearest_atoms_Å": {"N": [2.09, 2.09, 2.12, 2.36, 2.36, 2.36], "Ga": [2.34, 2.34, 2.34]}, "largest_move_of_a_host_atom_Å": 0.3, "the_cell's_moment_μB": 2, "moment_on_the_guest_μB": 1.34, "highest_filled_orbital": {"eV": 1.91, "percent_on_the_guest": 60}, "lowest_empty_orbital": {"eV": 4.03, "percent_on_the_guest": 2}}, "+1": {"nearest_atoms_Å": {"N": [2.14, 2.15, 2.15, 2.41, 2.41, 2.42], "Ga": [2.33, 2.33, 2.33, 2.54, 2.54, 2.54]}, "largest_move_of_a_host_atom_Å": 0.27, "the_cell's_moment_μB": 3, "moment_on_the_guest_μB": 1.78, "highest_filled_orbital": {"eV": 3.03, "percent_on_the_guest": 56}, "lowest_empty_orbital": {"eV": 4.14, "percent_on_the_guest": 4}}}}, "DD-RSH-CAM": {"moments_and_shares": "Hirshfeld's and Voronoi's, in our DFT code", "by_charge": {"+4": {"is_settled": false, "nearest_atoms_Å": {"N": [1.88, 1.89, 1.89, 2.45]}, "largest_move_of_a_host_atom_Å": 0.37, "the_cell's_moment_μB": 0, "highest_filled_orbital": {"eV": -0.4, "percent_on_the_guest": 0}, "lowest_empty_orbital": {"eV": 3.69, "percent_on_the_guest": 55}}, "+3": {"is_settled": false, "nearest_atoms_Å": {"N": [1.84, 2.14, 2.15, 2.28, 2.29]}, "largest_move_of_a_host_atom_Å": 0.85, "the_cell's_moment_μB": 1, "moment_on_the_guest_μB": 0.8, "highest_filled_orbital": {"eV": 0.47, "percent_on_the_guest": 64}, "lowest_empty_orbital": {"eV": 4.46, "percent_on_the_guest": 7}}, "+2": {"is_settled": false, "nearest_atoms_Å": {"N": [2.1, 2.1, 2.12, 2.36, 2.36, 2.36], "Ga": [2.33, 2.33, 2.33]}, "largest_move_of_a_host_atom_Å": 0.29, "the_cell's_moment_μB": 2, "moment_on_the_guest_μB": 1.38, "highest_filled_orbital": {"eV": 1.63, "percent_on_the_guest": 60}, "lowest_empty_orbital": {"eV": 4.56, "percent_on_the_guest": 1}}}}}, "structure": {"host": {"relaxed_in": "r²SCAN", "relaxed_by": "our DFT code", "cell": {"a": 3.184, "c": 5.184}, "sites": [["Ga", "2b", "1/3", "2/3", 0], ["N", "2b", "1/3", "2/3", 0.3768]], "starting_structure": "a calculated one from the Materials Project"}, "defect_in_r²SCAN": {"supercell_vectors_Å": [[9.552, 0.0, 0.0], [4.776, 8.272, 0.0], [0.0, 0.0, 10.369]], "the_16_nearest_atoms_from_the_guest_by_charge_Å": {"+4": [["N", -1.51, -0.87, 0.79], ["N", 0.01, 1.75, 0.79], ["N", 1.53, -0.87, 0.79], ["N", -1.53, 0.9, -1.7], ["N", 0.02, -1.78, -1.7], ["Ga", -1.74, -1.01, -1.41], ["Ga", 1.78, -1.0, -1.39], ["Ga", 0.02, 2.04, -1.39], ["N", 1.57, 0.9, -1.7], ["Ga", -1.74, 1.01, 1.65], ["Ga", 0.01, -2.02, 1.64], ["Ga", 1.75, 1.01, 1.64], ["N", -3.2, 1.86, 0.84], ["N", 0.01, -3.7, 0.84], ["N", 3.22, 1.86, 0.84], ["Ga", -3.18, 1.85, -1.1]], "+3": [["N", 0.0, 1.49, 1.1], ["N", -1.55, -1.19, 0.93], ["N", 1.55, -1.19, 0.93], ["N", -1.57, 0.53, -1.59], ["N", 1.59, 0.53, -1.59], ["Ga", 0.01, 1.66, -1.77], ["Ga", -1.73, -1.39, -1.1], ["Ga", 1.74, -1.39, -1.1], ["Ga", -1.73, 0.64, 1.8], ["Ga", 1.74, 0.64, 1.8], ["N", 0.0, -2.15, -1.59], ["Ga", 0.0, -2.23, 1.67], ["Ga", -3.19, 1.5, -0.96], ["Ga", 3.2, 1.5, -0.95], ["N", -3.2, 1.53, 0.99], ["N", 3.2, 1.53, 0.99]], "+2": [["N", -0.02, 1.83, 1.04], ["N", 1.57, -0.93, 1.04], ["N", -1.62, -0.94, 1.04], ["Ga", 1.77, -1.03, -1.1], ["Ga", -1.8, -1.04, -1.04], ["Ga", -0.01, 2.05, -1.1], ["N", -1.59, 0.9, -1.52], ["N", -0.02, -1.82, -1.52], ["N", 1.58, 0.91, -1.53], ["Ga", 1.67, 0.96, 1.78], ["Ga", -1.7, 0.96, 1.77], ["Ga", -0.02, -1.95, 1.77], ["Ga", 3.19, 1.84, -0.91], ["Ga", -0.02, -3.7, -0.91], ["Ga", -3.21, 1.84, -0.91], ["N", 3.19, 1.84, 1.04]], "+1, not settled": [["N", 0.51, 1.85, 0.39], ["N", -1.43, -1.38, 0.43], ["N", 1.75, -1.04, 0.61], ["Ga", -1.48, 0.75, 1.56], ["N", -1.32, 0.71, -1.89], ["Ga", 0.32, 1.85, -1.58], ["Ga", -1.51, -1.27, -1.53], ["Ga", 1.93, 0.85, 1.38], ["Ga", 0.16, -2.13, 1.37], ["Ga", 1.86, -1.12, -1.42], ["N", 1.85, 0.74, -2.01], ["N", 0.23, -2.03, -1.98], ["N", -2.96, 1.65, 0.69], ["Ga", -2.94, 1.64, -1.26], ["Ga", 0.22, 3.53, 1.25], ["N", 1.8, 0.77, 3.28]]}}}, "notes": {"on all the methods": ["Charges from +4 to 0 were calculated, in a supercell of 72 atoms whose images lie 9.6 Å apart. There, at one mean-value k-point, away from Γ, VASP relaxed 69 defect structures with PBEsol, and then, with r²SCAN, the best at each charge that the defect held. A relaxation stops, often at its first step in the second functional, once it is predicted to gain under 4 meV more in the first or 8 meV in the second (16 after its first step), and that gain is counted. One that runs out of steps may have up to 50 meV left. The size correction (after Kumagai and Oba) uses a static permittivity of 9.6 to 10.6 by axis. Of the structures in PBEsol, 40 began from random places, at charges of +4, +3, +2 and +1. Where PBEsol left other forms near the best there, the lowest few were relaxed in r²SCAN too. Last, five in PBEsol began from the best structure of a nearby charge. That stage, with its finds carried to nearby charges, lowered the first supercell's own state by 0.26 eV at +3. Since the first supercell's size can decide between close structures, one more of them, at a charge of +4, was relaxed in r²SCAN in a larger one too. No clearly lower state came of that.", "Only its likeliest places and some random ones were calculated, so a lower one may have been missed.", "A guest that takes a host atom's site, and leaves that atom between the others, can count as this defect too, but the search often misses such forms. The values aren't compared with those of the two as separate defects, which may cost less.", "Only the nearest neighbours are listed, so longer bonds may be left out.", "Every value leaves out spin–orbit coupling, which in r²SCAN hardly changes the host's gap.", "The host was relaxed with its symmetry kept. On a coarser k-mesh that both codes took, VASP's gap with the supercell's PAW files differs from our DFT code's in HSE06 by −0.009 eV (−0.3%), and in DD-RSH-CAM by −0.003 eV (−0.1%).", "DD-RSH-CAM's share of exact exchange comes from the electronic permittivity in r²SCAN, and wasn't made self-consistent. Fitted to the screening in the random-phase approximation on r²SCAN's bands, its inverse range is 1.44 Å⁻¹.", "The search can still miss a lower structure. In 91 settled defects of a random sample, twelve further random starting structures at each charge that they held lowered the least energy at some Fermi level by over 0.1 eV in 11, in r²SCAN's first supercell. The median of those falls was 0.4 eV (17% of the gap), and the largest 1.9 eV. Counting unstable charges too, 27 of 424 states fell by over 0.1 eV. This record's values include no such further random structures.", "At a charge of +3, the stage with random starts replaced the search's earlier state, for a gain of under 0.5 eV. That earlier state didn't go on to any larger supercell or hybrid, where it could be the lower. ", "To scale any error here, 0.1 eV is 3.1% of this crystal's gap in HSE06. The tests and other runs of ours that the methods' notes cite mostly used earlier builds of the programs."], "on r²SCAN": ["Aligned by the mean electrostatic potential, HSE06's valence-band top lies 0.56 eV below r²SCAN's, and its conduction-band bottom 0.32 eV above r²SCAN's, whose gap is 2.33 eV with the supercell's settings. Unless it is said below, a deep level stays put while those edges move, so its depth changes by that edge's shift.", "With r²SCAN, VASP also relaxed the states that are stable or nearly so in a larger supercell, of 140 atoms whose images lie 12.2 Å apart, and corrected them likewise. That changed their energies by −0.26 eV at +4, −0.14 eV at +3, −0.16 eV at +2 and −0.13 eV at +1. The results include those changes, while the structures and the relaxation that follows a capture are the first cell's. Any other charge takes the change of the nearest one that was repeated. Counting from the valence-band top, the first cell alone gave (+4/+3) at 0.73 eV; (+3/+2) at 1.91 eV; (+2/+1) at 3.00 eV; (+1/0) not settled. A still larger cell might move (+4/+3) and the formation energy by up to as much again, either way.", "The level (+1/0) isn't given: a further electron may well be held like the one before it, but this method can't show how deeply. It isn't known whether the defect can turn negative.", "At a charge of +4, it has 3 N at 1.92 Å. At a charge of +3, with one unpaired electron and 82% of the atoms' spin on one Ti, it has 3 N at 1.85 to 2.16 Å, and one Ga atom has moved 0.8 Å away from it. At a charge of +2, with two unpaired electrons and 79% of the atoms' spin on one Ti, it has 6 N at 2.10 to 2.38 Å and 3 Ga at 2.32 Å. At a charge of +1, with one unpaired electron and 79% of the atoms' spin on one Ti, it has 3 N at 1.96 to 2.13 Å and 1 Ga at 2.27 Å.", "From its element at 0 K, whatever else that would form, it costs 2.60 eV less.", "At a charge of +2 the defect can capture a hole from the valence-band top, which frees 1.89 eV. The atoms then move, by 6.2 amu^½ Å in mass-weighted distance, and give 0.83 eV to phonons, so the emission peaks at 1.07 eV. Of that relaxation, 0.23 eV is the correction for the cell's size, mostly for the ions' polarisation beyond it. The motion and its forces are only those within the cell. Any error in HSE06's gap passes into these energies. So this capture's relaxation probably includes a step from one well to another, which one pair of parabolas doesn't describe, and no phonon energy, Huang–Rhys factor, barrier or width is given. This isn't the light of a transition within Ti's own d or f shells, which wasn't calculated. In our tests of an earlier version of this method in GaN, emission peaks were 0.15 to 0.9 eV too low, or 4 to 26% of its gap.", "Where Ti has a partly filled d or f shell, its levels are less sure, since r²SCAN misplaces such a shell. The spin isn't settled, since in the first supercell, with three unpaired electrons the charge of +1 lies only about 0.01 eV higher than with one. At a charge of 0 a state with two unpaired electrons lay lowest in PBEsol, but had some of its charge in a band. So the one that was kept, with no unpaired electrons, may be an excited state, and that charge more stable than it seems.", "These further numbers aren't settled. By r²SCAN's own states, at +4, +3, +2, +1 and 0, (+1/0) lies 0.59 eV inside the conduction band.", "These numbers aren't settled, and are only for information. With the Fermi level at the valence-band top, the formation energy came out at 9.26 eV or less at a charge of 0. A bound isn't a run's energy, but that of the next charge with a weakly bound carrier added.", "N₂ is taken as no richer than at 1000 K and 1 bar, and all else is at 0 K.", "The size correction reaches 3.9 eV in the first supercell, so the energy at a charge of +4 and +3 is less sure. HSE06 often makes so wide a gap too narrow, by a few tenths of an eV or, in the widest, by over 2 eV, so levels may lie further from one edge or both than is given, and one just inside the true gap may be missed. The edges' error also passes into the formation energies of charged states, and of those with a shallow or localised carrier.", "The chemical potentials rest on energies at 0 K in r²SCAN, by our DFT code, of the elements, the host and any competing phases, each relaxed within its symmetry and searched for lower magnetic states in small cells. Those phases were picked from lists of known and predicted crystals by earlier calculations and learned potentials' estimates, so one may have been missed. Unmeasured cells that seem to be only the host with a little of the guest weren't counted."], "on HSE06": ["Our DFT code then relaxed the perfect cell and eight of the defect's structures in HSE06, on the same lattice. The perfect cell's atoms hardly moved. The valence-band top and the gap of 3.21 eV are HSE06's by our DFT code for the crystal's own cell, whose atoms were relaxed likewise, but on a k-mesh and with its symmetry kept. That hardly changed the gap.", "At each structure's end our DFT code searched for a lower electronic state, with the net spin free. The atoms were held in that search, so it can miss a state that is lower only once they have moved. At a charge of 0 the state that counts is that search's, with opposed moments and no net spin, and lies 0.10 eV below the state with no net spin from which the search began, which is part of its gain on relaxing.", "At a charge of +1 the defect was also relaxed from the structure and spin that it has in DD-RSH-CAM, which gave the state that counts, whose gain on relaxing is from there.", "With r²SCAN, VASP also relaxed the states that are stable or nearly so in a larger supercell, of 140 atoms whose images lie 12.2 Å apart, and corrected them likewise. That changed their energies by −0.26 eV at +4, −0.14 eV at +3, −0.16 eV at +2 and −0.13 eV at +1. HSE06 wasn't run in that cell, and its energies at those charges are given the same changes. A still larger cell might move a level by up to as much again, either way. Any other charge takes the change of the nearest one that was repeated.", "As the Fermi level rises through the gap, the defect's charge goes from +4 to +3, then +2, then +1, then 0. (+4/+3) lies 0.63 eV above the valence-band top and 2.58 eV below the conduction-band bottom. (+3/+2) lies 1.89 eV above the valence-band top and 1.33 eV below the conduction-band bottom. (+2/+1) lies 3.17 eV above the valence-band top and 0.05 eV below the conduction-band bottom. (+1/0) isn't settled: at a charge of 0, a further electron may well be held like the one before it, but this method can't show by how much. It isn't known whether the defect can turn negative.", "Counting from the valence-band top, the study from r²SCAN's energies, in the same gap, has (+4/+3) at 0.84 eV; (+3/+2) at 1.89 eV; (+2/+1) at 3.03 eV; (+1/0) not settled.", "At a charge of +4, it has 3 N at 1.90 Å. At a charge of +3, with one unpaired electron and 74% of the atoms' spin on one Ti, it has 3 N at 1.83 to 2.14 Å, and one Ga atom has moved 0.8 Å away from it. At a charge of +2, with two unpaired electrons and 67% of the atoms' spin on one Ti, it has 6 N at 2.09 to 2.36 Å and 3 Ga at 2.34 Å. At a charge of +1, with three unpaired electrons and 59% of the atoms' spin on one Ti, it has 6 N at 2.14 to 2.42 Å and 6 Ga at 2.33 to 2.54 Å.", "At a charge of 0 it can rearrange, but the best such structure that was found misses being stable by 0.72 eV where it comes nearest: it has 3 N at 2.01 to 2.14 Å and 2 Ga at 2.28 to 2.44 Å.", "The defect's own relaxation in HSE06 gained 0.04 eV at +4, 0.02 eV at +3, 0.01 eV at +2, 0.01 eV at +1 and 0.14 eV at 0.", "At a charge of +2 the defect can capture a hole from the valence-band top, which frees 1.89 eV. The atoms then move, by 6.3 amu^½ Å in mass-weighted distance, and give 0.83 eV to phonons, so the emission peaks at 1.06 eV. Of that relaxation, 0.24 eV is the correction for the cell's size, mostly for the ions' polarisation beyond it. The motion and its forces are only those within the cell. Any error in HSE06's gap passes into these energies. So this capture's relaxation probably includes a step from one well to another, which one pair of parabolas doesn't describe, and no phonon energy, Huang–Rhys factor, barrier or width is given. This isn't the light of a transition within Ti's own d or f shells, which wasn't calculated. This hybrid's light, as it's calculated here, wasn't checked against measurement.", "Where Ti has a partly filled d or f shell, its levels are less sure, since its starting structures and spins come from semilocal functionals, and a hybrid too can misplace such a shell.", "These further numbers aren't settled. Another state at a charge of 0 isn't counted, since some of the charge is in a band. If it is counted, then by HSE06's own states, at +4, +3, +2, +1 and 0, (+1/0) lies 0.63 eV inside the conduction band. The energy of so spread an electron depends on the cell. At its one k-point, the perfect crystal's lowest empty level lies 1.03 eV above the conduction-band bottom, and the electron gains up to 0.16 eV by exchange with itself.", "HSE06 often makes so wide a gap too narrow, by a few tenths of an eV or, in the widest, by over 2 eV, so levels may lie further from one edge or both than is given, and one just inside the true gap may be missed."], "on DD-RSH-CAM": ["Our DFT code then relaxed the perfect cell and seven of the defect's structures in DD-RSH-CAM, on the same lattice. The perfect cell's atoms hardly moved. The valence-band top and the gap of 3.63 eV are DD-RSH-CAM's by our DFT code for the crystal's own cell, whose atoms were relaxed likewise, but on a k-mesh and with its symmetry kept. That hardly changed the gap. DD-RSH-CAM's share of exact exchange falls from 100% at short range to 18% at long range, which is the inverse of the crystal's electronic permittivity, and is half way between at 0.3 Å.", "At each structure's end our DFT code searched for a lower electronic state, with the net spin free. The atoms were held in that search, so it can miss a state that is lower only once they have moved. At a charge of 0 the state that counts is that search's, with two unpaired electrons, and lies 0.45 eV below the state with no net spin from which the search began, which is part of its gain on relaxing.", "With r²SCAN, VASP also relaxed the states that are stable or nearly so in a larger supercell, of 140 atoms whose images lie 12.2 Å apart, and corrected them likewise. That changed their energies by −0.26 eV at +4, −0.14 eV at +3, −0.16 eV at +2 and −0.13 eV at +1. DD-RSH-CAM wasn't run in that cell, and its energies at those charges are given the same changes. A still larger cell might move a level by up to as much again, either way. Any other charge takes the change of the nearest one that was repeated.", "As the Fermi level rises through the gap, the defect's charge seems to go from +4 to +3, then +2, then +1, then 0. (+4/+3) lies 0.82 eV above the valence-band top and 2.81 eV below the conduction-band bottom. (+3/+2) lies 2.25 eV above the valence-band top and 1.38 eV below the conduction-band bottom. (+2/+1) isn't settled: at a charge of +1, a further electron may well be held like the one before it, but this method can't show by how much. (+1/0) isn't settled: at a charge of +1, a further electron may well be held like the one before it, but this method can't show by how much. It isn't known whether the defect can turn negative.", "Counting from the valence-band top, the study from r²SCAN's energies, in HSE06's gap of 3.2 eV, has (+4/+3) at 0.84 eV; (+3/+2) at 1.89 eV; (+2/+1) at 3.03 eV; (+1/0) not settled. That puts (+4/+3) 2.37 eV, (+3/+2) 1.32 eV and (+2/+1) 0.18 eV below HSE06's conduction-band bottom.", "At a charge of +4, it has 3 N at 1.89 Å. At a charge of +3, with one unpaired electron and 76% of the atoms' spin on one Ti, it has 3 N at 1.84 to 2.15 Å, and one Ga atom has moved 0.9 Å away from it. At a charge of +2, with two unpaired electrons and 69% of the atoms' spin on one Ti, it has 6 N at 2.10 to 2.36 Å and 3 Ga at 2.33 Å.", "The defect's own relaxation in DD-RSH-CAM gained 0.06 eV at +4, 0.05 eV at +3, 0.02 eV at +2, 0.02 eV at +1 and 0.49 eV at 0.", "At a charge of +2 the defect can capture a hole from the valence-band top, which frees 2.25 eV. The atoms then move, by 6.4 amu^½ Å in mass-weighted distance, and give 0.94 eV to phonons, so the emission peaks at 1.32 eV. Of that relaxation, 0.25 eV is the correction for the cell's size, mostly for the ions' polarisation beyond it. The motion and its forces are only those within the cell. Any error in DD-RSH-CAM's gap passes into these energies. So this capture's relaxation probably includes a step from one well to another, which one pair of parabolas doesn't describe, and no phonon energy, Huang–Rhys factor, barrier or width is given. This isn't the light of a transition within Ti's own d or f shells, which wasn't calculated. This hybrid's light, as it's calculated here, wasn't checked against measurement.", "Where Ti has a partly filled d or f shell, its levels are less sure, since its starting structures and spins come from semilocal functionals, and a hybrid too can misplace such a shell.", "These further numbers aren't settled. Another state at a charge of 0 isn't counted, since some of the charge is in a band. If it is counted, then by DD-RSH-CAM's own states, at +4, +3, +2, +1 and 0, (+2/+1) lies 0.08 eV inside the conduction band, and (+1/0) lies 0.51 eV inside the conduction band. The energy of so spread an electron depends on the cell. At its one k-point, the perfect crystal's lowest empty level lies 1.14 eV above the conduction-band bottom, and the electron gains up to 0.35 eV by exchange with itself."]}, "run_times": ["HSE06 single point, with a search for lower states, in our DFT code (72 atoms): 183 s on 8 vCPUs (AMD EPYC).", "HSE06 relaxation, with a search for lower states, in our DFT code, 2 runs (72 to 73 atoms): 93 to 1,265 s each on 8 vCPUs (AMD EPYC, Intel Xeon).", "HSE06 band edges of the host in our DFT code (4 atoms): 6 s on 16 vCPUs (AMD EPYC).", "HSE06 relaxation of the host's own cell in our DFT code (4 atoms): 14 s on 8 vCPUs (Intel Xeon).", "HSE06 band edges of the host in our DFT code (4 atoms): 13 s on 8 vCPUs (AMD EPYC).", "HSE06 relaxation, with a search for lower states, in our DFT code, 8 runs (73 atoms): 13 to 27 s each on one H200.", "DD-RSH-CAM single point, with a search for lower states, in our DFT code (72 atoms): 326 s on 8 vCPUs (AMD EPYC).", "DD-RSH-CAM relaxation, with a search for lower states, in our DFT code, 2 runs (72 to 73 atoms): 157 to 516 s each on 8 vCPUs (AMD EPYC).", "DD-RSH-CAM band edges of the host in our DFT code (4 atoms): 7 s on 16 vCPUs (AMD EPYC).", "DD-RSH-CAM relaxation of the host's own cell in our DFT code (4 atoms): 15 s on 8 vCPUs (AMD EPYC).", "DD-RSH-CAM band edges of the host in our DFT code (4 atoms): 21 s on 8 vCPUs (Intel Xeon).", "DD-RSH-CAM relaxation, with a search for lower states, in our DFT code, 7 runs (73 atoms): 30 to 64 s each on one H200.", "HSE06 single point, with a search for lower states, in our DFT code (73 atoms): 26 s on one H200.", "DD-RSH-CAM single point, with a search for lower states, in our DFT code (73 atoms): 38 s on one H200.", "HSE06 single point of a reference in our DFT code (2 atoms): 49 s on 8 vCPUs (Intel Xeon).", "r²SCAN single point, with a search for lower states, in our DFT code, 5 runs (72 to 73 atoms): 33 to 55 s each on 8 vCPUs (AMD EPYC).", "r²SCAN single point of a reference in our DFT code (2 atoms): 10 s on 8 vCPUs (AMD EPYC).", "G₀W₀ of the host in our DFT code (4 atoms): 4 s on 32 vCPUs (AMD EPYC).", "G₀W₀ of a doped supercell in our DFT code (73 atoms): 40 s on 16 vCPUs (AMD EPYC)."]}